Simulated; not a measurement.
{"material": "Ru(0001) on Nb₂O₅(110) (B-type pentoxide structure)", "family": "metal films on oxides and halides", "design": {"metal": "Ru(0001)", "substrate": "Nb2O5(110)"}, "interface": "Ru(0001) on Nb₂O₅(110) (B-type pentoxide structure)", "metal_structure": "hcp", "model": "A clean film on a clean face, at 0 K. It is strained to a common cell with at least six of its atoms to a layer, and never to a smaller one or a multiple of that, even where the two lattices match, so it usually meets the face at many different sites. The work of adhesion is the work to part them, or twice the metal's surface energy if that is less. The contact angle follows from it by the Young–Dupré equation.", "method": "r²SCAN+rVV10 with PAW at 450 eV, in the DFT code. The learned potential PET-MAD searched for the face's reconstruction and the film's placing, and DFT relaxed the lowest that it found, with the ceramic's lower half held and the film's outer layers rigid. There is no dipole correction. Each material's crystal and surface energy, and an insulator's band edges, were calculated once beforehand, and aren't among this design's timed runs.", "check_against_measurements": {"summary": "The work of adhesion was compared with published wetting, mostly read at second hand (Harding 1970, Ogino 1973, Li 1992, Gladkikh 2015, and others). Nearly all is of liquid drops, whose works were divided by 0.78, the median ratio of the liquids' measured tensions to the calculated surface energies. On 46 pairs, changes were 0.73 J/m² off, against 0.84 for predicting none, but changes of substrate alone were no better than predicting none, and Fe, Co and Ni on silica came out about 1 J/m² too low. So the least change is supported only for a change of metal. A single contact angle, fitted to all pairs, does better, at 0.60. Pairs that reacted in the laboratory were left out, though some are allowed here, such as Ti on MgO. The angle was not scored, and the height and the barrier are unchecked. Three pairs that were found later, on Y₂O₃ and BaTiO₃, were missed by 0.4 to 0.6 J/m², and leave those figures nearly as they are. Only 16 of the listed crystals were compared, so the rest are unchecked, as are films of Sb, Bi and compounds.", "properties": {"work of adhesion": {"bar": "missed, with an error in a change of 0.73 J/m² where at most 0.45 was allowed, and 73% of signs right where 80% were needed", "least_change_taken_as_resolved": "0.8 J/m²"}}, "failed": {"a work of adhesion's change between two substrates": "an error in a change of 0.68 J/m², against a bar of 0.45 and 0.60 for predicting no change"}}, "warnings": ["A barrier below about 1 eV may be no barrier at all, since r²SCAN's Fermi level stops near its own conduction edge, which lies up to 0.8 eV below HSE06's.", "There is no Hubbard U, and no spin unless the metal is a magnet, so electrons that pass to the oxide's cations are poorly described."], "work_of_adhesion_J_per_m2": 1.5, "work_to_part_J_per_m2": 1.5, "work_to_part_before_sides_relax_J_per_m2": 2.41, "work_to_part_by_PET_MAD_J_per_m2": 1.02, "contact_angle_degrees": 122, "metal_surface_energy_J_per_m2": 3.24, "ceramic_surface_energy_mean_of_both_faces_J_per_m2": 1.24, "first_layer_above_highest_ceramic_atom_angstrom": 2.09, "first_layer_to_nearest_ceramic_atom": {"Ru–O": {"least_angstrom": 2.11, "mean_angstrom": 2.61}, "Ru–Nb": {"least_angstrom": 2.54, "mean_angstrom": 3.25}}, "in_the_top_angstrom_of_a_cell_of_the_bare_face": "2 O and 1 Nb", "area_angstrom2": 36.8, "film_principal_strains": [0.0338, -0.0574], "angle_as_laid_between_film_shortest_in_plane_bond_and_face_shortest_repeat_degrees": 0.0, "k_mesh": [5, 4, 1], "electron_barrier_with_HSE06_edges_eV": 0.97, "ceramic_HSE06_gap_on_its_mesh_eV": 4.18, "barrier_range_over_the_middle_atoms_eV": 0.81, "barrier_definition": "The bulk's HSE06 conduction edge, lined up on the electrostatic potential at the slab's middle atoms, less the slab's r²SCAN+rVV10 Fermi level. The range is the span of those atoms' line-ups. That span is between single sites of a thin, relaxed slab, and isn't the mean's error. In 173 test designs the innermost atoms alone moved the mean by at most about 0.25 eV.", "bulk_HSE06_and_r2SCAN_edges_seconds_on_16_CPUs": 34, "crystals": ["Nb₂O₅ is indexed in C2/c, with a = 12.775 Å, b = 4.868 Å, c = 5.549 Å, β = 105.1°, as DFT relaxed it. It started from the Crystallography Open Database's entry 1528678, which PET-MAD relaxed first."], "structure_relaxed_by_PET_MAD": {"cell_angstrom": [[5.549, 0.0, 0.0], [-1.66, 6.631, 0.0], [0.0, 0.0, 27.906]], "elements": ["O", "Nb", "O", "O", "O", "Nb", "O", "O", "Nb", "O", "O", "O", "Nb", "O", "O", "Nb", "O", "O", "O", "Nb", "O", "O", "Nb", "O", "O", "O", "Nb", "O", "Ru", "Ru", "Ru", "Ru", "Ru", "Ru", "Ru", "Ru", "Ru", "Ru", "Ru", "Ru", "Ru", "Ru", "Ru", "Ru", "Ru", "Ru", "Ru", "Ru", "Ru", "Ru", "Ru", "Ru"], "positions_angstrom": [[-0.349, 4.59, 5.5], [0.198, 2.82, 6.123], [0.238, 0.98, 5.635], [2.701, 0.565, 6.574], [1.877, 3.055, 6.653], [-0.657, 6.073, 6.728], [4.564, 2.692, 7.504], [3.436, 5.454, 7.614], [2.927, 1.779, 7.975], [0.596, 5.135, 8.11], [1.062, 0.92, 8.455], [3.86, 0.566, 9.093], [2.033, 5.09, 9.238], [2.501, 3.235, 9.247], [-0.145, 2.929, 10.413], [0.167, 1.122, 10.189], [3.911, 5.552, 10.273], [1.188, 5.197, 11.004], [1.652, 1.004, 11.262], [-0.766, 4.459, 11.48], [4.426, 0.742, 11.735], [3.371, 3.466, 12.228], [2.905, 0.1, 12.52], [0.508, 3.209, 13.89], [-0.431, 5.569, 12.925], [2.126, 5.461, 13.829], [2.317, 3.459, 13.837], [2.548, 1.367, 13.912], [3.492, 3.366, 16.095], [6.066, 3.347, 15.972], [4.706, 5.592, 16.001], [3.241, 7.765, 16.086], [7.53, 5.558, 15.932], [6.058, 7.787, 15.952], [4.848, 2.654, 18.174], [7.568, 2.669, 18.086], [6.118, 4.869, 18.058], [4.679, 7.082, 18.087], [3.324, 4.9, 18.105], [7.372, 7.085, 18.08], [3.414, 3.366, 20.278], [6.188, 3.366, 20.278], [4.71, 5.577, 20.278], [3.232, 7.787, 20.278], [7.484, 5.577, 20.278], [6.006, 7.787, 20.278], [4.831, 2.63, 22.406], [7.605, 2.63, 22.406], [6.127, 4.84, 22.406], [4.649, 7.05, 22.406], [3.353, 4.84, 22.406], [7.423, 7.05, 22.406]]}, "structure_relaxed_by_DFT": {"cell_angstrom": [[5.549, 0.0, 0.0], [-1.66, 6.631, 0.0], [0.0, 0.0, 27.906]], "elements": ["O", "Nb", "O", "O", "O", "Nb", "O", "O", "Nb", "O", "O", "O", "Nb", "O", "O", "Nb", "O", "O", "O", "Nb", "O", "O", "Nb", "O", "O", "O", "Nb", "O", "Ru", "Ru", "Ru", "Ru", "Ru", "Ru", "Ru", "Ru", "Ru", "Ru", "Ru", "Ru", "Ru", "Ru", "Ru", "Ru", "Ru", "Ru", "Ru", "Ru", "Ru", "Ru", "Ru", "Ru"], "positions_angstrom": [[-0.349, 4.59, 5.5], [0.198, 2.82, 6.123], [0.238, 0.98, 5.635], [2.701, 0.565, 6.574], [1.877, 3.055, 6.653], [-0.657, 6.073, 6.728], [4.564, 2.692, 7.504], [3.436, 5.454, 7.614], [2.927, 1.779, 7.975], [0.596, 5.135, 8.11], [1.062, 0.92, 8.455], [3.86, 0.566, 9.093], [2.033, 5.09, 9.238], [2.501, 3.235, 9.247], [-0.116, 2.943, 10.382], [0.165, 1.127, 10.2], [3.906, 5.546, 10.262], [1.2, 5.201, 10.98], [1.656, 0.987, 11.235], [-0.765, 4.45, 11.479], [4.424, 0.761, 11.709], [3.385, 3.44, 12.156], [2.921, 0.078, 12.521], [0.482, 3.204, 13.792], [-0.435, 5.583, 12.914], [2.147, 5.449, 13.742], [2.288, 3.44, 13.749], [2.543, 1.381, 13.845], [3.423, 3.364, 16.019], [6.036, 3.36, 15.908], [4.673, 5.585, 15.915], [3.196, 7.778, 15.983], [7.479, 5.562, 15.888], [6.015, 7.785, 15.898], [4.796, 2.651, 18.074], [7.541, 2.672, 18.014], [6.061, 4.881, 17.98], [4.612, 7.081, 17.99], [3.308, 4.886, 18.014], [7.363, 7.083, 17.994], [3.384, 3.367, 20.157], [6.159, 3.367, 20.157], [4.681, 5.578, 20.157], [3.203, 7.788, 20.157], [7.455, 5.578, 20.157], [5.977, 7.788, 20.157], [4.802, 2.631, 22.284], [7.576, 2.631, 22.284], [6.098, 4.841, 22.284], [4.62, 7.051, 22.284], [3.324, 4.841, 22.284], [7.394, 7.051, 22.284]]}, "run_times": ["search of a film's placings with PET-MAD (52 atoms): 60 s on 16 vCPUs (AMD EPYC).", "r²SCAN+rVV10 relaxation of a slab, 5 runs (24 to 52 atoms): 39 to 179 s each on 16 vCPUs (AMD EPYC).", "r²SCAN+rVV10 levels of a slab (52 atoms): 27 s on 16 vCPUs (AMD EPYC)."]}